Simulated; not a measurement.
{"material": "amorphous SiO₂/largely crystalline HfO₂ with an oxide layer of 75% Gd and 25% Sr", "family": "dipole layers between amorphous silica and largely crystalline hafnia", "design": {"dopant": "Sr", "codopant": "Gd", "share": 75}, "added_cations_1e14_per_cm2": {"Gd": 5.44, "Sr": 1.81}, "method": "Learned potentials made this structure. NEP89 quenched the two films, and PET-MAD relaxed them, and then, with every mass set to 25 u, melted the middle of the stack at 5000 K, held it at 3200 K for 4.5 ps, cooled it to 1400 K in 9 ps and then to 100 K, and relaxed it. r²SCAN in VASP at 420 eV (PAW, Γ point, dipole correction) then relaxed it for up to 12 steps, towards 0.12 eV/Å. Atoms tagged 0 stayed where the potentials put them, and those tagged 2 moved as one body. A threshold shift is the vacuum step of a blank, which is the same stack with a layer of HfO₂, less this stack's. The learned potential is poor for open 4f shells, so it melted Y in place of Gd, and only the DFT relaxation tells the two apart. There Gd is trivalent, with its 4f electrons held in the core, so their levels are left out of the gap. Our DFT code has no PAW file of Eu, Gd or Yb with 4f in the core, so VASP calculated these cells. The undoped ones are our DFT code's.", "check_against_measurements": "This method missed its check: for six elements, differences between mean shifts were 0.32 V off, where 0.25 was allowed and predicting no change gives 0.44. That supports a large change's direction, and not its size. The other quantities are unchecked. Measured with Gd alone, in other stacks: about −0.35 V from a cap of unknown dose, though +0.11 V without the gate's silicon overlayer (Caraveo-Frescas et al., Applied Physics Letters, 2012). Measured with Sr alone, in other stacks: the most negative of five caps of unknown dose (Kirsch et al., Applied Physics Letters, 2008), whose shifts were 0.25 to 0.6 V in size (Sivasubramani et al., VLSI Symposium 2007).", "limits": "There is no silicon channel, gate metal or fixed charge, and the layer was put at the interface by hand. The potentials have no explicit long-range electrostatics. PET-MAD's energies favour large dipoles more than r²SCAN's do, so it probably exaggerates differences between layers. The slab's free faces can set its gap. The melt's height is fixed by an assumed volume for each oxide, which the added thickness mostly repeats.", "note": "This is one small glass. Its step scatters from glass to glass by 0.6 to 1.2 V, depending on the layer, so only the mean of many is a prediction. A state's shares are of its weight inside VASP's PAW spheres, and another division would give other shares.", "zero_of_the_shifts": "The blank only adds HfO₂ to HfO₂, which should shift nothing, yet its vacuum step lies 0.26 ± 0.05 V from that of the stack with no layer, for an unknown cause. So the zero of these shifts is unsure by about that much, and those from the blank were mostly more negative than the measured ones.", "threshold_shift_of_all_cells_V": {"mean": -0.618, "standard_error": 0.074, "cells": 128, "mean_from_the_stack_with_no_layer": -0.353}, "r2SCAN": {"vacuum_step_hafnia_less_silica_eV": 0.382, "slab_gap_eV": 3.732, "highest_filled_state_shares": {"Si": 0.0, "O": 0.95, "Hf": 0.05, "Gd": 0.0, "Sr": 0.0}, "lowest_empty_state_shares": {"Si": 0.25, "O": 0.49, "Hf": 0.0, "Gd": 0.25, "Sr": 0.0}, "threshold_shift_V": -1.778, "largest_force_left_eV_per_angstrom": 0.194, "dopants": {"Gd": {"effective_coordination_number": 5.19, "oxygen_bond_angstrom": 2.287, "share_of_its_oxygens_on_Si": 0.69, "share_of_its_oxygens_on_Hf": 0.38}, "Sr": {"effective_coordination_number": 5.04, "oxygen_bond_angstrom": 2.506, "share_of_its_oxygens_on_Si": 0.4, "share_of_its_oxygens_on_Hf": 0.6}}, "Si_O_Si_bridges": 39, "oxygens_on_one_Si": 17, "O_O_bonds": 0}, "structure_from_the_learned_potentials": {"cell_angstrom": [10.5, 10.5, 29.0], "elements": "Si O O Si O O O O O O O O O O Si O O O O Si O Si O Si O O O Si O O Si O Si Si O O O O O Si O O Si Si Si Si Si O O O O O O Si Si O O O Si Si Si Si O O O O O O Si Si O O O O Hf O O Hf Hf O O Hf O O O O O Hf Hf O O Hf Hf O O Hf O O O O O Hf O O O Hf Hf Hf O O Hf O O O Hf O O O O O O O O Hf O Hf Hf Hf Hf O O O O O O O O Hf Hf Hf Hf O O O Gd O O O O O O Gd Sr O Gd O Gd O Gd O Sr O Gd", "tags": "1001111100110100100000001010110110011001000101000001100100111100111110012212212222211111122211212111212122211212122211221122112121112212122211111111111111111111111", "positions_angstrom": [[5.807, 5.667, 9.706], [6.033, 1.217, 6.198], [3.886, 8.082, 8.514], [2.187, 5.98, 13.4], [1.318, 0.882, 11.552], [1.59, 8.829, 12.372], [10.019, 0.691, 9.658], [5.282, 4.753, 10.827], [4.447, 2.524, 7.925], [1.002, 2.716, 5.161], [3.211, 4.87, 14.004], [8.397, 4.741, 11.422], [8.086, 0.843, 7.884], [1.552, 7.979, 9.716], [3.244, 1.565, 8.454], [6.092, 9.52, 7.73], [2.108, 6.311, 11.765], [9.304, 9.105, 7.933], [6.905, 5.936, 5.927], [1.547, 9.244, 5.765], [5.449, 5.414, 8.177], [9.769, 4.477, 8.394], [0.288, 3.91, 7.294], [2.596, 6.413, 5.888], [9.949, 2.733, 11.273], [10.462, 9.365, 5.486], [8.161, 9.401, 10.073], [6.982, 0.121, 6.9], [0.728, 5.446, 13.746], [2.647, 7.34, 14.176], [2.14, 1.703, 5.776], [10.198, 7.245, 11.41], [4.9, 9.964, 11.787], [4.805, 9.402, 8.701], [7.857, 9.764, 5.832], [8.743, 3.4, 9.08], [4.12, 8.673, 12.395], [8.753, 5.523, 7.704], [1.642, 5.239, 5.29], [2.67, 1.705, 11.406], [5.622, 3.816, 6.026], [9.032, 7.354, 5.869], [8.516, 5.862, 6.14], [7.373, 2.817, 15.919], [4.952, 2.414, 6.374], [10.267, 1.089, 11.225], [9.152, 8.893, 6.298], [4.192, 6.049, 5.869], [2.104, 0.169, 5.224], [2.278, 7.878, 5.183], [9.487, 4.816, 5.279], [2.817, 2.145, 9.871], [3.886, 0.757, 11.821], [5.515, 5.344, 6.541], [2.284, 7.912, 8.265], [5.258, 9.615, 10.245], [2.138, 6.531, 7.443], [2.01, 1.713, 7.412], [8.817, 10.348, 8.986], [2.873, 8.802, 13.425], [1.244, 7.687, 11.292], [8.432, 3.257, 10.686], [3.814, 0.082, 8.292], [1.738, 9.137, 7.369], [10.46, 5.364, 9.535], [9.446, 0.34, 12.326], [7.226, 2.443, 11.251], [4.84, 2.873, 13.566], [3.288, 3.239, 13.786], [0.465, 4.179, 5.704], [3.65, 2.209, 5.427], [2.789, 2.279, 14.957], [7.327, 10.077, 23.772], [2.079, 3.066, 23.79], [7.785, 8.364, 19.777], [2.08, 10.07, 23.778], [4.523, 6.563, 23.839], [2.281, 8.197, 19.59], [5.952, 3.066, 22.298], [9.767, 3.07, 23.836], [7.327, 3.073, 23.766], [0.707, 10.071, 22.306], [9.768, 6.573, 23.83], [5.99, 6.032, 13.526], [3.006, 9.975, 14.493], [6.784, 6.864, 9.872], [0.891, 3.126, 20.11], [4.934, 3.209, 18.486], [7.599, 4.83, 19.677], [2.079, 6.573, 23.788], [4.523, 3.061, 23.834], [0.709, 3.072, 22.315], [2.323, 4.796, 19.698], [8.775, 6.592, 20.072], [10.092, 4.82, 22.02], [7.98, 9.184, 16.655], [2.116, 8.318, 21.826], [1.625, 10.096, 19.97], [6.247, 10.109, 20.178], [9.136, 8.256, 18.093], [7.364, 8.32, 21.821], [6.452, 6.193, 15.345], [10.09, 8.322, 22.014], [0.935, 6.546, 20.197], [2.118, 4.823, 21.833], [8.622, 8.321, 23.403], [3.371, 1.313, 23.411], [7.882, 1.014, 19.829], [8.733, 2.903, 19.594], [7.365, 4.828, 21.817], [2.172, 1.503, 19.536], [4.522, 10.063, 23.836], [0.955, 1.728, 17.905], [9.768, 10.071, 23.829], [8.618, 1.321, 23.4], [7.362, 1.321, 21.814], [3.928, 8.542, 18.524], [6.261, 6.573, 20.196], [10.091, 1.324, 22.016], [4.836, 1.314, 22.015], [9.264, 10.116, 15.476], [6.231, 4.915, 18.228], [4.841, 4.817, 22.023], [3.371, 8.313, 23.412], [6.205, 3.048, 20.064], [5.031, 6.674, 18.523], [8.619, 4.82, 23.403], [10.182, 6.591, 18.574], [5.953, 10.067, 22.304], [7.541, 0.257, 18.032], [8.963, 5.029, 18.112], [3.479, 6.493, 19.91], [2.115, 1.326, 21.826], [4.839, 8.314, 22.021], [0.975, 4.858, 18.066], [7.329, 6.572, 23.782], [7.758, 7.637, 15.423], [0.71, 6.571, 22.311], [5.958, 6.567, 22.309], [3.374, 4.814, 23.416], [10.094, 3.25, 18.174], [1.346, 7.64, 17.895], [3.441, 3.126, 19.969], [7.232, 1.828, 14.605], [5.338, 10.135, 18.079], [8.819, 2.674, 16.671], [8.964, 9.991, 20.249], [3.701, 4.783, 18.08], [2.498, 3.037, 12.334], [6.54, 8.154, 18.145], [7.207, 4.308, 15.243], [8.818, 7.38, 9.707], [2.49, 6.025, 16.381], [4.864, 6.62, 16.46], [4.958, 0.948, 14.78], [5.981, 2.458, 16.786], [6.427, 4.107, 12.715], [6.118, 9.997, 15.929], [0.053, 4.947, 11.726], [3.877, 1.307, 18.309], [1.063, 0.577, 15.757], [5.985, 10.37, 12.892], [7.999, 10.498, 13.746]]}, "structure_after_r2SCAN": {"cell_angstrom": [10.5, 10.5, 29.0], "elements": "Si O O Si O O O O O O O O O O Si O O O O Si O Si O Si O O O Si O O Si O Si Si O O O O O Si O O Si Si Si Si Si O O O O O O Si Si O O O Si Si Si Si O O O O O O Si Si O O O O Hf O O Hf Hf O O Hf O O O O O Hf Hf O O Hf Hf O O Hf O O O O O Hf O O O Hf Hf Hf O O Hf O O O Hf O O O O O O O O Hf O Hf Hf Hf Hf O O O O O O O O Hf Hf Hf Hf O O O Gd O O O O O O Gd Sr O Gd O Gd O Gd O Sr O Gd", "tags": "1001111100110100100000001010110110011001000101000001100100111100111110012212212222211111122211212111212122211212122211221122112121112212122211111111111111111111111", "positions_angstrom": [[5.877, 5.474, 9.722], [6.033, 1.217, 6.198], [3.886, 8.082, 8.514], [2.359, 6.004, 13.32], [1.419, 0.777, 11.525], [1.588, 8.789, 12.389], [10.075, 0.583, 9.65], [5.427, 4.431, 10.76], [4.447, 2.524, 7.925], [1.002, 2.716, 5.161], [3.449, 4.898, 13.779], [8.497, 4.54, 11.448], [8.086, 0.843, 7.884], [1.511, 7.975, 9.7], [3.244, 1.565, 8.454], [6.092, 9.52, 7.73], [2.187, 6.328, 11.692], [9.304, 9.105, 7.933], [6.905, 5.936, 5.927], [1.547, 9.244, 5.765], [5.449, 5.414, 8.177], [9.769, 4.477, 8.394], [0.288, 3.91, 7.294], [2.596, 6.413, 5.888], [10.075, 2.608, 11.206], [10.462, 9.365, 5.486], [8.148, 9.377, 10.073], [6.982, 0.121, 6.9], [0.934, 5.421, 13.744], [2.807, 7.347, 14.129], [2.14, 1.703, 5.776], [10.22, 7.18, 11.449], [4.941, 9.976, 11.733], [4.805, 9.402, 8.701], [7.857, 9.764, 5.832], [8.789, 3.352, 9.033], [4.102, 8.693, 12.276], [8.753, 5.523, 7.704], [1.642, 5.239, 5.29], [2.713, 1.692, 11.358], [5.622, 3.816, 6.026], [9.032, 7.354, 5.869], [8.516, 5.862, 6.14], [7.741, 2.598, 15.718], [4.952, 2.414, 6.374], [10.354, 0.963, 11.222], [9.152, 8.893, 6.298], [4.192, 6.049, 5.869], [2.104, 0.169, 5.224], [2.278, 7.878, 5.183], [9.487, 4.816, 5.279], [2.751, 2.182, 9.831], [3.992, 0.798, 11.649], [5.515, 5.344, 6.541], [2.284, 7.912, 8.265], [5.328, 9.581, 10.21], [2.138, 6.531, 7.443], [2.01, 1.713, 7.412], [8.811, 10.333, 8.991], [2.921, 8.818, 13.382], [1.25, 7.664, 11.29], [8.549, 3.107, 10.632], [3.814, 0.082, 8.292], [1.738, 9.137, 7.369], [10.472, 5.338, 9.543], [9.563, 0.212, 12.339], [7.381, 2.192, 11.108], [4.844, 2.704, 13.576], [3.336, 3.25, 13.742], [0.465, 4.179, 5.704], [3.65, 2.209, 5.427], [2.664, 2.561, 15.0], [7.704, 9.743, 23.584], [2.456, 2.732, 23.602], [8.149, 8.002, 19.605], [2.457, 9.736, 23.589], [4.9, 6.229, 23.65], [2.653, 7.856, 19.43], [6.329, 2.732, 22.11], [10.144, 2.736, 23.648], [7.704, 2.739, 23.578], [1.084, 9.737, 22.118], [10.146, 6.239, 23.641], [6.247, 5.776, 13.38], [3.091, 10.042, 14.388], [6.846, 6.676, 9.946], [1.259, 2.806, 19.921], [5.3, 2.919, 18.328], [7.963, 4.499, 19.512], [2.456, 6.239, 23.6], [4.9, 2.727, 23.645], [1.086, 2.738, 22.127], [2.697, 4.478, 19.542], [9.153, 6.264, 19.902], [10.469, 4.487, 21.832], [8.316, 8.922, 16.544], [2.493, 7.984, 21.638], [2.065, 9.78, 19.758], [6.649, 9.775, 20.007], [9.465, 7.868, 17.855], [7.741, 7.986, 21.633], [6.799, 6.034, 15.144], [10.467, 7.988, 21.826], [1.311, 6.212, 20.031], [2.496, 4.489, 21.645], [8.999, 7.987, 23.215], [3.748, 0.979, 23.223], [8.286, 0.652, 19.677], [9.084, 2.555, 19.397], [7.742, 4.494, 21.629], [2.521, 1.188, 19.314], [4.899, 9.729, 23.648], [1.256, 1.411, 17.744], [10.146, 9.737, 23.641], [8.996, 0.987, 23.212], [7.739, 0.988, 21.626], [4.289, 8.179, 18.358], [6.637, 6.258, 20.011], [10.468, 0.99, 21.828], [5.213, 0.98, 21.826], [9.484, 9.937, 15.36], [6.594, 4.596, 18.082], [5.218, 4.483, 21.835], [3.748, 7.979, 23.224], [6.566, 2.737, 19.893], [5.388, 6.346, 18.358], [8.996, 4.487, 23.215], [10.554, 6.259, 18.418], [6.33, 9.733, 22.115], [7.911, -0.037, 17.867], [9.319, 4.7, 17.967], [3.855, 6.159, 19.754], [2.492, 0.992, 21.638], [5.216, 7.981, 21.832], [1.331, 4.537, 17.92], [7.706, 6.238, 23.594], [7.951, 7.629, 15.029], [1.087, 6.238, 22.123], [6.335, 6.233, 22.12], [3.751, 4.48, 23.228], [10.46, 2.953, 18.03], [1.708, 7.29, 17.763], [3.803, 2.79, 19.764], [7.464, 1.67, 14.366], [5.655, 9.821, 17.964], [9.223, 2.418, 16.407], [9.35, 9.61, 20.03], [4.072, 4.49, 17.929], [2.517, 3.002, 12.304], [6.906, 7.828, 17.954], [7.552, 4.123, 15.093], [8.849, 7.336, 9.721], [2.836, 5.681, 16.229], [5.226, 6.306, 16.288], [5.166, 0.842, 14.872], [6.354, 2.231, 16.603], [6.602, 3.73, 12.738], [6.426, 9.8, 15.787], [0.153, 4.828, 11.767], [4.211, 1.047, 18.019], [1.032, 0.709, 15.434], [5.997, 10.326, 12.873], [8.067, 10.037, 13.68]]}, "run_times": ["melt and quench of 2 cells with the learned potential PET-MAD, 64 runs (163 atoms): 2,127 to 6,183 s each on 4 vCPUs (AMD EPYC, Intel Xeon).", "r²SCAN relaxation in VASP, 128 runs (163 atoms): 764 to 6,133 s each on 16 vCPUs (AMD EPYC, Intel Xeon).", "HSE06 single point in VASP, 4 runs (163 atoms): 1,410 to 1,821 s each on 16 vCPUs (AMD EPYC, Intel Xeon)."]}